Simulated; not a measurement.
{"title": "Diffusion of Sn through NbB₂, by Nb vacancies", "series": ["Guests in NbB₂, on the Nb site", "Sn in conducting borides, oxides and phosphides, on a metal's site"], "method": "Plane-wave PAW DFT in our DFT code, in a neutral periodic cell of the ideal crystal, of fixed size, at 0 K, with no zero-point energy or spin–orbit coupling. The learned potential PET-OMat-S 1.0 proposed starting structures, and gives none of the values. r²SCAN relaxed them with quicker settings: a 2×2×2 k-mesh, a smearing of 0.2 eV, coarser grids, larger cores for a host's late metals, and plane waves that fade out around 390 eV. r²SCAN's energies are single points at those structures, on a 6×6×5 mesh (interpolated from a coarser one) with that cutoff at 390 eV and a search for lower electronic and magnetic states, and are extrapolated from a smearing of 0.1 eV to none. PBEsol, RPBE and optB86b-vdW gave single points on the coarse mesh, with spin only where r²SCAN has moments and with those structures stretched to each one's own lattice, and take r²SCAN's correction for the mesh.", "search": "The potential found 17 forms and tried 97 paths between them. r²SCAN then made 18 relaxations, screened the saddles that could matter by single points, and made 5 climbing-image elastic bands, from bent starts. No saddle's vibrations were calculated. The search allows one vacancy, within 5.6 Å of the guest, and at most one host atom on a wrong site, so it leaves out clusters of vacancies. This is diffusion through the perfect lattice, while in a real film grain boundaries are often much faster.", "definitions": "The migration barrier is the highest saddle of the lowest path found on which the guest can travel without end, over the defect's lowest form. The pair has to travel as a whole, so the vacancy must also get round the guest, or leave it and come back. A binding energy is positive where the two attract. The activation energies are the highest saddle over the lone guest on its site, with and without the cost of making the vacancy, and hold at low temperature while few guests are paired. But where a vacancy costs less than the binding energy, most guests on these sites are paired in equilibrium, so the one with equilibrium vacancies counts from the pair, and equals the migration barrier. Clusters aren't allowed for. A guest that prefers another sort of site has to pay that difference too. A removed host atom joins its own pure element (body-centred cubic Nb; α-rhombohedral B), so energies for different sites aren't for one equilibrium. A relaxation volume is by how much the defect would swell the crystal at a fixed shape (which the bulk modulus also assumes), and directions are on the conventional cell's three axes.", "known_errors": "Against measurements, the main method's activation energies with equilibrium vacancies, taken at a pure element's chemical potential or midway between the two and not at these records' narrower limits, were 51% off on average (2.25 eV, and at worst 101% too high, for Mo in MoSi₂) for 10 cases in TiC, ZrC, NbC, NiAl, MoSi₂, TiSi₂, CoSi₂ and TiN, and 9 were too high. That misses our mark for the values. The other functionals erred alike. The cell's size and the search's limits explain a part. The rest, which wasn't tested, is probably that real samples are off stoichiometry, and diffuse by clusters of defects or along boundaries. So diffusion in a real film may be many decades faster. The barrier wasn't checked apart from the other terms. In tests, a final mesh 1.6 times as dense moved 9 barriers by 0.01 eV on average (0.4% of their size, and 0.03 eV at most), and 21 vacancies' formation energies by 0.03 eV on average (1.4% of their size, and 0.13 eV at most). Cells of twice the size moved 14 barriers by 0.09 eV on average (3.0% of their size, and 0.39 eV at most), and 12 vacancies' formation energies by 0.07 eV on average (2.3% of their size, and 0.29 eV at most). VASP in our DFT code's place moved 7 barriers by 0.01 eV on average (0.3% of their size, and 0.02 eV at most), and 4 vacancies' formation energies by 0.01 eV on average (0.3% of their size, and 0.02 eV at most). The search can miss a lower path or form. Of 53 routes that a test searched again, twice as hard and with other potentials, 4 ended with a saddle or a resting form over 0.1 eV lower, and 2 with one that much higher, by up to 23% of the barrier. Binding energies are less sure in proportion. The denser mesh moved 7 of them by 0.03 eV on average (9% of their size, and 0.06 eV at most), and the larger cells moved 10 by 0.04 eV (10%, and 0.14 eV at most).", "host": {"name": "NbB₂", "structure": "AlB₂ type", "space_group": "P6/mmm (191)", "r²SCAN lattice constants, Å": [3.102, 3.102, 3.324], "r²SCAN bulk modulus, GPa": 297, "supercell": "192 sites, at least 12.41 Å from their images", "formation energy, eV per atom": {"r²SCAN": -0.75, "PBEsol": -0.79, "RPBE": -0.71, "optB86b-vdW": -0.74}, "r²SCAN mean Bader charges, e": {"Nb": 1.42, "B": -0.71}}, "values": {"migration barrier, eV": {"r²SCAN": 4.85, "PBEsol": 5.19, "RPBE": 4.79, "optB86b-vdW": 4.86}, "vacancy's formation energy, eV": {"against pure Nb": {"r²SCAN": 1.35, "PBEsol": 1.87, "RPBE": 1.36, "optB86b-vdW": 1.57}}, "binding energy of the lowest pair, eV": {"r²SCAN": 0.45, "PBEsol": 0.41, "RPBE": 0.39, "optB86b-vdW": 0.4}, "activation energy at a fixed concentration of vacancies, eV": {"r²SCAN": 4.39, "PBEsol": 4.79, "RPBE": 4.4, "optB86b-vdW": 4.47}, "r²SCAN binding energy of a pair 5.37 Å apart, partly with the quicker settings, eV": 0.07, "the path's highest hop that moves the guest": {"in which": "the guest moves 2.56 Å", "its top over the lowest pair, eV": {"r²SCAN": 0.83, "PBEsol": 0.98, "RPBE": 0.91, "optB86b-vdW": 0.88}}, "directions": "That barrier is for travel within the (0 0 1) plane or any equivalent. A vacancy that goes further than 5.6 Å from the guest wasn't tried, and might open more directions at that barrier.", "migration barrier in all three dimensions (an upper bound), eV": {"r²SCAN": 8.1, "PBEsol": 8.4, "RPBE": 7.73, "optB86b-vdW": 8.03}, "agreement": "r²SCAN, PBEsol, RPBE and optB86b-vdW put the migration barrier from 4.79 to 5.19 eV, a spread of 8% of r²SCAN's value."}, "rates": {"about": "Each is log₁₀ of a rate in s⁻¹, as ν exp(−E/kT) with that functional's energy. ν is 5.1 THz, the frequency in a sine-shaped well of the limiting hop's r²SCAN height, length and mass. That leaves out the entropy and the number of equivalent hops, which can add two or more decades, and an error of 0.1 eV is 0.75 decades at 400 °C.", "one pair's passages over the highest saddle": {"100 °C": {"r²SCAN": -52.8, "PBEsol": -57.4, "RPBE": -52.0, "optB86b-vdW": -53.0}, "400 °C": {"r²SCAN": -23.6, "PBEsol": -26.2, "RPBE": -23.2, "optB86b-vdW": -23.7}, "800 °C": {"r²SCAN": -10.1, "PBEsol": -11.7, "RPBE": -9.8, "optB86b-vdW": -10.1}}}, "the lowest form, in r²SCAN": {"form": "The guest is on a site of Nb, 0.27 Å from its centre. Empty site: Nb (2.8 Å from the guest).", "guest's nearest atoms' distances, Å": {"B": [2.35, 2.35, 2.35, 2.35, 2.51, 2.51, 2.52, 2.52, 2.63, 2.63, 2.63, 2.63], "Nb": [2.99, 2.99]}, "guest's Bader charge, e": 1.32, "guest's Bader volume, Å³": 12.8, "guest's moment, μB": 0.0, "relaxation volume, Å³": 0.9, "atoms around the guest (x y z from it, Å)": "B 1.43 -0.68 -1.74; B 1.43 -0.68 1.74; B -0.13 -1.58 1.74; B -0.13 -1.58 -1.74; B 1.42 1.14 1.73; B 1.42 1.14 -1.73; B -1.70 -0.67 -1.73; B -1.70 -0.67 1.73; B -0.13 2.01 1.69; B -0.13 2.01 -1.69; B -1.68 1.12 1.69; B -1.68 1.12 -1.69; Nb 2.98 0.23 0.00; Nb -1.69 -2.46 0.00; Nb 1.42 2.91 0.00; Nb -3.23 0.23 0.00; Nb -1.70 2.93 0.00; Nb -0.14 0.24 3.41; Nb -0.14 0.24 -3.41"}, "the highest saddle, in r²SCAN": {"on a hop in which": "an atom of Nb moves 3.11 Å", "that atom's nearest atoms' distances, Å": {"B": [2.1, 2.1, 2.27, 2.27, 2.59, 2.59, 2.59, 2.59], "Sn": [2.54]}, "guest's nearest atoms' distances, Å": {"B": [2.32, 2.32, 2.42, 2.42, 2.42, 2.42, 2.62, 2.62, 2.62, 2.62, 2.96, 2.96], "Nb": [2.54, 2.87, 2.87]}, "guest's Bader charge, e": 0.96, "guest's Bader volume, Å³": 12.7, "guest's moment, μB": 0.0, "relaxation volume, Å³": 8.6, "atoms around the guest (x y z from it, Å)": "B 0.00 1.48 -1.79; B 0.00 1.47 1.79; B 1.57 0.54 -1.77; B -1.57 0.54 -1.76; B 1.57 0.54 1.77; B -1.57 0.54 1.77; Nb 0.00 -2.54 0.00; B 1.52 -1.30 -1.69; B -1.52 -1.30 -1.69; B 1.52 -1.30 1.69; B -1.52 -1.30 1.69; Nb 1.58 2.39 0.00; Nb -1.58 2.39 0.00; B 0.00 -2.12 -2.06; B 0.00 -2.12 2.06; Nb 3.07 -0.39 0.00; Nb -3.07 -0.39 0.00; Nb 0.00 -0.32 -3.46; Nb 0.00 -0.32 3.47"}, "path": {"about": "Energies here are r²SCAN's with the quicker settings, over form A, which is the lowest with the final ones. These hops can be repeated without end, and each round advances the guest by 1.55 Å along [1 1 0] on average.", "forms": {"A": {"energy, eV": 0.0, "form": "The guest is on a site of Nb, 0.27 Å from its centre. Empty site: Nb (2.8 Å from the guest)."}}, "hops": [{"from": "A", "to": "A", "in which": "an atom of Nb moves 3.11 Å", "top, eV": 4.81}, {"from": "A", "to": "A", "in which": "the guest moves 2.56 Å", "top, eV": 0.86}]}, "notes_on_the_results": {"doubts": ["In r²SCAN this ideal crystal would gain by forming vacancies at any chemical potentials, so a real one probably differs from it, and nothing is given for an equilibrium."]}, "run_times": ["r²SCAN relaxation of the perfect supercell, in our DFT code (192 atoms): 84 s on 16 vCPUs (AMD EPYC).", "r²SCAN single points at the full cutoff, on the fine mesh with a search for lower electronic states, and on the coarse mesh, in our DFT code, 2 runs (191 to 192 atoms): 730 to 821 s each on 16 vCPUs (AMD EPYC).", "single points in PBEsol, RPBE, optB86b-vdW, in our DFT code, 2 runs (191 to 192 atoms): 158 to 238 s each on 8 vCPUs (AMD EPYC).", "relaxations of a reference crystal or molecule in each functional, in our DFT code, 8 runs (1 to 36 atoms): 5 to 49 s each on 8 vCPUs (AMD EPYC).", "a search for forms and paths with the learned potential PET-OMat-S 1.0, which only proposes structures (191 atoms): 2,171 s on 8 vCPUs (AMD EPYC).", "a stretch of the search for the lowest path, which is many r²SCAN relaxations and elastic bands, in our DFT code (191 atoms): 195 s on one H100.", "r²SCAN single points at the full cutoff, on the fine mesh with a search for lower electronic states, and on the coarse mesh, in our DFT code, 5 runs (191 to 192 atoms): 31 to 39 s each on one H100.", "single points in PBEsol, RPBE, optB86b-vdW, in our DFT code, 2 runs (191 to 192 atoms): 11 to 26 s each on one H100.", "a search for single sites' forms with the learned potential PET-OMat-S 1.0, which only proposes structures, 2 runs (191 to 192 atoms): 126 to 722 s each on 4 vCPUs (AMD EPYC).", "r²SCAN relaxations of one site, in our DFT code, 2 runs (191 to 192 atoms): 99 to 198 s each on 8 vCPUs (AMD EPYC, Intel Xeon Platinum 8488C)."]}